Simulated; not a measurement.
{"formula": "Ag2SbS3", "space_group": "Imm2", "property": "optical response and colour of a metal", "method": {"name": "r²SCAN+rVV10", "program": "dft", "known_error": "In our tests on 21 metals, its reflectance near 633 nm missed the measured one by 4 percentage points in the median, but by 19 to 28 in copper, TiN and AuAl₂, and in an earlier test by 38 in VN."}, "notes": ["The spectrum is that of independent particles, without local fields or spin–orbit coupling. The free electrons' damping isn't calculated, but taken as 0.1 eV. The transitions between bands are smeared by 0.1 eV, and their lifetimes, which would smooth peaks and dips, are left out.", "A reflectance is a flat surface's at normal incidence, and the colour is that of its mirror reflection in daylight. They and ε are means over polarisations. The film is free-standing and has that mean ε, and the sunlight is AM1.5G. The sphere is far smaller than the wavelength, and a value for a range is a mean over photon energy. The dip is the lowest clear local minimum from 390 to 750 nm, and its place is only rough.", "The lowest plasmon is taken as the first energy at which ε₁ rises through zero with an ε₂ under 2, or under 5 if that zero is sharp. The strongest peak of energy loss can lie far higher. Over 8 eV ε₁ often grazes zero, so the plasmon can be many eV wide, and another zero could have counted. Its energy hasn't been tested against measurement."], "caution": "Some of these results are doubtful; see the notes after them.", "structure": {"cell": {"a": 4.773, "b": 12.04, "c": 4.78}, "sites": [["Ag", "4d", 0, 0.3287, 0], ["Sb", "2a", 0, 0, 0.0155], ["S", "2b", 0, 0.5, 0.338], ["S", "4d", 0, 0.1579, 0.3245]], "relaxed_in": "r²SCAN+rVV10", "starting_structure": "a calculated one from the Alexandria database"}, "values": {"unscreened_plasma_energy_of_free_electrons_eV": 2.49, "least_unscreened_plasma_energy_over_polarisations_eV": 0.85, "polarisation_of_plasmon_and_onset": "along a", "lowest_plasmon_eV": 16.56, "interband_onset_eV": null, "reflectance_percent": {"450 nm": 28, "550 nm": 24, "633 nm": 28, "650 nm": 29}, "permittivity_at_633_nm": {"ε1": 4.4, "ε2": 2.3}, "dip_in_reflectance": {"wavelength_nm": 520, "reflectance_percent": 22}, "interband_ε2": {"0.5 eV": 11, "0.75 eV": 17, "1 eV": 9.0, "1.25 eV": 5.7, "1.5 eV": 3.5, "2 eV": 2.2, "3 eV": 4.5, "5 eV": 6.3}, "colour_CIELAB": {"L*": 57, "a*": 6, "b*": -3, "C*": 7}, "sunlight_absorbed_by_an_opaque_piece_percent": 68, "daylight_through_a_10_nm_film_percent": 76, "width_of_hyperbolic_range_eV": 0.23, "absorption_of_a_small_sphere_in_water_um2_per_um3": {"400 to 700 nm": 12, "700 to 1350 nm": 5.8}, "mean_interband_ε2_from_800_to_2500_nm": 9.9}, "ground_state": {"method": "r²SCAN+rVV10", "program": "dft", "energy_above_hull_meV_per_atom": 61, "magnetic_order": "none"}, "notes_on_the_results": {"notes": ["The free electrons' plasma energy is 2.49 eV (4.1 along a, 0.8 along b and 1.1 along c). The plasmon is given for light polarised along a, where the crystal conducts best. That polarisation's ε₁ first rises through zero at 2.24 eV, but with an ε₂ of 3.6 that is too damped to count as a plasmon. With such a loss a zero counts only if its width is under a fifth of its energy, and this one's width is 0.65 eV. The lowest zero that is sharp, or has little loss, is the plasmon at 16.56 eV.", "Up to 8 eV, the mean ε₂ of the transitions between bands has local peaks of 20 at 0.7 eV, 8.3 at 4.3 eV and 7.8 at 7.0 eV. For light polarised along a, the ε₂ of the transitions between bands is already over 1 at 0.3 eV, the lowest energy that is looked at, so no onset is given. A clear window, in which it stays under 1 just above the plasmon, is looked for only where the plasmon lies under 5 eV.", "At 633 nm, by axis, ε is −1.6 + 5.0i along a, 8.2 + 0.77i along b and 6.5 + 1.1i along c. Depending on the polarisation, it reflects 40% along a, 23% along b and 20% along c, a contrast of 20 points.", "Between 0.5 and 5 eV, a small sphere of it in water absorbs with its most prominent peak at 1.90 eV, where its cross-section for each volume is 14 μm² per μm³ and ε is −2.2 + 5.1i for the polarisation that absorbs most. By 5 eV that cross-section has risen further, to 38. The sphere's plasmon needs ε₁ near −3.5 and a small ε₂.", "From 1.24 eV to 1.47 eV the crystal is hyperbolic: ε₁ is negative for one polarisation and positive for another, and in both larger in size than ε₂. The loss matters least at 1.36 eV, where ε is −11 + 10i along a, 6.9 + 1.7i along b and 5.2 + 1.7i along c. Its lower end is set by the negative ε₁, and just beyond it ε is −15 + 15i along a. Its upper end is set by the negative ε₁, and just beyond it ε is −8.4 + 8.4i along a.", "r²SCAN+rVV10 puts the filled d bands of Ag too high, so any transitions from them begin too low, in a true metal by some tenths of an eV. Its free electrons move almost only along one direction. Such a metal often opens a gap by a Peierls distortion, which needs a larger cell or less symmetry than the relaxation allows."]}, "run_times": {"this_property": ["r²SCAN+rVV10 single point with independent-particle optics (6 atoms, 480 k-points, 240-point k-mesh for the optics, 76 bands, k·p interpolation between the k-points): 82 s on 4 vCPUs (AMD EPYC)."]}}